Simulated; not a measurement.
{"formula": "SrZnNiF6", "space_group": "P-31c", "property": "surface energy and band edges", "of": {"face": "(1 0 -1 2)", "termination": "2 F, with 2 F at 0.21 Å and ZnNi at 0.63 Å beneath it as cut"}, "method": {"name": "r²SCAN+U (U = 2.4 eV on Ni) on a slab, with HSE06 for the band edges that are marked so", "program": "dft", "known_error": "Magnets with a gap are untested, and on ten faces of other crystals ionisation energies were on average 0.8 eV too low in r²SCAN and 0.4 eV off in HSE06, and up to 1.7 and 1.1 too low. No slab in those tests had a U."}, "notes": ["The slab was started in the crystal's magnetic order, and no other was tried at the face.", "The band edges are the crystal's own, and leave out the face's states in the gap.", "The moments are sizes, for each element's outermost atoms, however deep those lie. Each is within a sphere whose radius is about 0.4 of its atom's shortest bond, so a change in that bond at the face changes the value by that alone.", "The cut breaks 5.5 Sr–F (2.44 Å), 2.7 Ni–F (2.01 Å) and 2.7 Zn–F (2.03 Å) bonds per nm², for the two new faces together.", "With a U, the d or f electrons at a face may have several states, and no other was sought.", "The slab is bare and stoichiometric. A learned potential (PET-OMat) chose its cut and starting positions, from which r²SCAN+U relaxed it, with its middle held. A reconstruction may have been missed.", "The remaining notes are on the crystal's structure and ground state.", "In our tests on five chlorides and bromides, the gap in r²SCAN with a U was up to 1.5 eV too narrow. We have tested no fluoride, whose gap may be several eV too narrow.", "r²SCAN+U can choose the wrong magnetic order, or give one to a crystal that really has none."], "caution": "The crystal's structure or ground state is in some doubt; see the notes after the results.", "structure": {"cell": {"a": 5.279, "c": 10.448}, "sites": [["Sr", "2b", 0, 0, 0], ["Zn", "2c", "1/3", "2/3", 0.25], ["Ni", "2d", "2/3", "1/3", 0.25], ["F", "12i", 0.0031, 0.3658, 0.6434]], "relaxed_in": "r²SCAN+U (U = 2.4 eV on Ni)", "starting_structure": "a calculated one from the Alexandria database", "slab": {"atoms": 90, "thickness_A": 17.2, "surface_cell": {"a": 5.28, "b": 13.88, "gamma": 90.0}}}, "values": {"surface_energy_J_per_m2": 0.56, "ionisation_energy_eV": 7.82, "electron_affinity_eV": 2.46, "ionisation_energy_hse06_eV": 8.39, "electron_affinity_hse06_eV": 2.04, "gap_at_face_eV": 4.57, "filled_surface_states_above_valence_top_eV": 0.37, "empty_surface_states_below_conduction_bottom_eV": 0.43, "tensile_surface_stress_averaged_over_directions_N_per_m": 0.7, "outer_atoms_move_out_from_slab_middle_A": {"F": -0.05}, "moment_within_spheres_of_topmost_atoms_μB": {"Ni": 1.71}, "their_moment_within_spheres_in_the_crystal_μB": {"Ni": 1.75}}, "ground_state": {"method": "r²SCAN+U", "program": "dft", "energy_above_hull_meV_per_atom": 13, "magnetic_order": "ferromagnetic", "kind_of_order_is_decided_in_this_method": false}, "notes_on_the_results": {"notes": ["The remaining notes are on the crystal's structure and ground state.", "The magnetic order is undecided, since the lowest states are too close to rank with confidence.", "The gap depends on the order: in r²SCAN+U and on the same k-points, another state, with opposed spins and no net moment, has a gap that is 0.05 eV wider."]}, "run_times": {"this_property": ["The learned potential PET-OMat, first guess at the structure, which DFT may not use (18 atoms): 10 s on 4 vCPUs (AMD EPYC).", "The learned potential PET-OMat, screening and relaxations of candidate slabs, 4 runs: from 86 s (at most 96 atoms, 1 face) to 7.9 min (at most 96 atoms, 12 faces) on 16 vCPUs (AMD EPYC), summing to 15 min.", "r²SCAN+U relaxation in a fixed cell, 10 runs (8 k-points, spin-polarised, cell with vacuum): from 51 s (54 atoms, 4 steps) to 8.6 min (90 atoms, 7 steps) on 16 vCPUs (Intel Xeon), summing to 30 min.", "r²SCAN+U single point, 17 runs (spin-polarised, cell with vacuum): from 26 s (54 atoms, 6 k-points) to 2.8 min (90 atoms, 8 k-points) on 16 vCPUs (Intel Xeon), summing to 24 min.", "r²SCAN+U single point, 3 runs (18 atoms, spin-polarised): from 27 s (48 k-points) to 73 s (56 k-points) on 4 vCPUs (Intel Xeon), summing to 2.8 min.", "r²SCAN+U single point with band energies, 5 runs (90 atoms, 8 k-points, bands at 22 k-points, spin-polarised, cell with vacuum): 3.5 to 15 min each on 16 vCPUs (Intel Xeon), summing to 40 min.", "r²SCAN+U single point with band energies (18 atoms, 32 k-points, bands at 1 k-point, spin-polarised): 15 s on 4 vCPUs (Intel Xeon).", "HSE06 single point with band energies (18 atoms, 32 k-points, bands at 3 k-points, spin-polarised): 53 s on 16 vCPUs (AMD EPYC).", "HSE06 single point, 5 runs (54 atoms, spin-polarised, cell with vacuum): from 3.7 min (3 k-points) to 9.6 min (6 k-points) on 16 vCPUs (Intel Xeon), summing to 36 min.", "Together these used 39 vCPU-hours.", "These runs were for 5 cuts of its faces together."]}}